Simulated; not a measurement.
{"material": "CuS₂ on 6H-SiC(0001)", "family": "contacts to silicon carbide", "design": {"semiconductor": "6H-SiC", "face": "(0001)", "contact": "CuS2"}, "name": "CuS₂ on 6H-SiC(0001)", "semiconductor": "6H-SiC", "semiconductor_face": "(0001)", "contact": "CuS2", "contact_structure": "relaxed from COD 9000742", "contact_space_group": "Pa-3", "spin": "none, so any magnetic order is left out", "terminating_element": null, "segregated_element": null, "method": "Periodic cells of alternating semiconductor and contact, each with two interfaces and its own orientation of the contact, which takes the strain. The learned potential PET-MAD chose each cell's endings and arrangement. Our DFT code then relaxed all but the semiconductor's middle in r²SCAN (PAW, 480 eV). A barrier joins r²SCAN's Fermi level to the bulk's HSE06 band edges through the electrostatic potential in that middle, with spin–orbit coupling in the valence edge. It is the named face's, and the interface energy is the mean of that face's and the opposite one's. The interface energy is against the bulk semiconductor and the strained contact, whose strain energy is the learned potential's, at the chemical potentials given, which are in the middle of any range that is left free, and against the pure element for any added atoms. That with no reservoir has each cell at the potentials that favour it least, of those that the two crystals allow. A relaxation has settled once its forces are under 0.12 eV/Å and the next step promises under 0.03 eV, or once they are under 0.35 eV/Å and two steps have gained under 0.03 eV.", "check_against_measurements": {"summary": "This method failed its comparison with measurements on such contacts. Against 8 published barriers of cleanly laid or reacted contacts on bare 6H-SiC, it was 0.39 eV off (root mean square), and 0.18 eV too high on average. Seven more, on oxygen-covered 3C-SiC, were 0.71 eV too low. Over all 15, the difference between two contacts was 0.51 eV off, which is worse than the 0.41 eV of predicting none, and had the right sign in only 12 of 23 pairs that differ by 0.2 eV or more. Most compounds, and interface energies, are unchecked. The calculated gaps are 0.11 to 0.14 eV under the measured ones in Hara's thesis (Kyoto University). So these values are this method's, and aren't known to be a real contact's.", "properties": {}}, "notes": ["on this polar face the barrier is rough, as the potential's slope in the semiconductor's middle is followed in a straight line to the face", "every interface is clean and at 0 K; the search lets the outer 3 to 4 Å of each crystal mix, which for a reactive metal can take up most or all of the contact, as that may be only 11 Å thick", "the search is short and can miss the lowest arrangement, and the barriers have no image lowering or band bending", "the k-mesh is shifted to leave out the zone's centre, so states at a band's very edge aren't sampled; a negative barrier means that the Fermi level lies in the band, and its size is rough", "VASP supplied the band edges' small steps from the k-mesh to the true extrema, and the spin–orbit shift", "the search could add or remove outer atoms, so the element that meets the contact needn't be the one that usually ends this face"], "caution": "Some of these results are doubtful; see the notes after them.", "electron_barrier_eV": 0.07, "hole_barrier_eV": 2.84, "hse06_band_gap_eV": 2.91, "interface_energy_J_per_m2": 1.02, "interface_energy_with_no_reservoir_J_per_m2": 1.28, "values_are": "means over the cells", "cells_without_a_result": 0, "barrier_standard_error_eV": 0.19, "barrier_standard_error_is": "from the 0.27 eV by which such a contact's cells usually scatter", "chemical_potentials_against_the_elements_eV": {"Si": -0.36, "C": -0.36, "Cu": -0.28, "S": -0.14}, "cells": [{"contact_face": "(111)", "contact_strains_percent": [-0.5, -0.5], "area_angstrom2": 57.4, "formula": "C56Cu17S34Si61", "electron_barrier_eV": -0.02, "hole_barrier_eV": 2.93, "interface_energy_J_per_m2": 0.9, "rough_electron_barrier_at_the_opposite_face_eV": 2.55, "k_mesh": [4, 4, 1], "largest_force_eV_per_angstrom": 0.105, "relaxation_settled": true, "thickest_mixed_layer_angstrom": 0.0, "contact_atoms": 51, "contact_atoms_over_3.6_angstrom_from_the_semiconductors": 35, "structure_from_the_learned_potential": {"lattice_angstrom": [[-1.538, 7.993, 0.0], [-6.153, -5.329, 0.0], [-1.666, 1.657, 37.034]], "species": ["S", "S", "S", "S", "Cu", "Cu", "Cu", "Cu", "S", "S", "S", "S", "Cu", "Si", "Si", "Si", "Si", "C", "C", "C", "C", "C", "C", "C", "Si", "Si", "Si", "Si", "Si", "Si", "Si", "C", "C", "C", "C", "C", "C", "C", "Si", "Si", "Si", "Si", "Si", "Si", "Si", "C", "C", "C", "C", "C", "C", "C", "Si", "Si", "Si", "Si", "Si", "Si", "Si", "C", "C", "C", "C", "C", "C", "C", "Si", "Si", "Si", "Si", "Si", "Si", "Si", "C", "C", "C", "C", "C", "C", "C", "Si", "Si", "Si", "Si", "Si", "Si", "Si", "C", "C", "C", "C", "C", "C", "C", "Si", "Si", "Si", "Si", "Si", "Si", "Si", "C", "C", "C", "C", "C", "C", "C", "Si", "Si", "Si", "Si", "Si", "Si", "Si", "C", "C", "C", "C", "C", "C", "C", "Si", "Si", "Si", "Si", "Si", "Si", "Si", "Si", "S", "S", "S", "S", "S", "S", "S", "Cu", "Cu", "Cu", "Cu", "S", "S", "S", "S", "S", "S", "S", "Cu", "Cu", "Cu", "Cu", "S", "S", "S", "S", "S", "S", "S", "S", "Cu", "Cu", "Cu", "Cu", "S", "S", "S", "S"], "cartesian_positions_angstrom": [[-6.398, 2.822, -13.805], [-3.267, -2.06, -13.789], [-2.755, 3.152, -13.736], [-6.01, -0.352, -13.258], [-1.471, 6.473, -12.874], [-0.693, 2.92, -12.85], [-3.804, -0.103, -12.799], [-4.674, 3.888, -12.759], [-2.513, 5.677, -10.979], [-2.817, 0.405, -10.802], [-5.145, 2.881, -10.726], [-6.108, -2.178, -10.716], [-4.495, -0.859, -9.861], [-1.676, 4.012, -9.789], [-1.134, -0.597, -9.678], [-3.285, 2.298, -9.681], [-6.776, 3.129, -9.216], [-1.524, 4.41, -7.961], [-1.542, -0.879, -7.862], [-3.129, 1.802, -7.882], [-6.222, 1.881, -7.826], [-4.628, -0.884, -7.888], [-6.067, -3.672, -7.831], [-4.623, 4.43, -7.794], [-6.139, 0.033, -7.372], [-3.12, 5.285, -7.313], [-4.572, -2.653, -7.284], [-3.135, -0.01, -7.296], [-1.488, 2.611, -7.305], [-4.648, 2.73, -7.193], [-0.047, -0.032, -7.038], [-4.62, -2.654, -5.336], [-6.164, 0.014, -5.401], [-3.071, 0.004, -5.367], [-4.617, 2.651, -5.305], [-0.017, -0.009, -5.224], [-1.523, 2.654, -5.388], [-3.063, 5.329, -5.369], [-6.14, -3.535, -4.71], [-1.531, 4.447, -4.755], [-4.624, -0.881, -4.752], [-6.147, 1.757, -4.706], [-1.562, -0.906, -4.705], [-3.07, 1.771, -4.732], [-4.616, 4.447, -4.739], [-6.153, -3.553, -2.831], [-1.538, 4.441, -2.831], [-4.615, -0.888, -2.831], [-6.153, 1.776, -2.831], [-1.538, -0.888, -2.831], [-3.077, 1.776, -2.831], [-4.615, 4.441, -2.831], [-1.538, 0.888, -2.204], [-3.077, 3.553, -2.204], [-6.153, -1.776, -2.204], [-1.538, 6.217, -2.204], [-3.077, -1.776, -2.204], [-4.615, 0.888, -2.204], [-6.153, 3.553, -2.204], [-1.538, 0.888, -0.317], [-3.077, 3.553, -0.317], [-6.153, -1.776, -0.317], [-1.538, 6.217, -0.317], [-3.077, -1.776, -0.317], [-4.615, 0.888, -0.317], [-6.153, 3.553, -0.317], [-4.615, -2.664, 0.314], [-6.153, 0.0, 0.314], [-3.077, 0.0, 0.314], [-4.615, 2.664, 0.314], [0.0, 0.0, 0.314], [-1.538, 2.664, 0.314], [-3.077, 5.329, 0.314], [-4.615, -2.664, 2.206], [-6.153, 0.0, 2.206], [-3.077, 0.0, 2.206], [-4.615, 2.664, 2.206], [0.0, 0.0, 2.206], [-1.538, 2.664, 2.206], [-3.077, 5.329, 2.206], [-1.538, 0.888, 2.831], [-3.077, 3.553, 2.831], [-6.153, -1.776, 2.831], [-1.538, 6.217, 2.831], [-3.077, -1.776, 2.831], [-4.615, 0.888, 2.831], [-6.153, 3.553, 2.831], [-1.537, 0.888, 4.727], [-3.076, 3.553, 4.729], [-6.151, -1.774, 4.728], [-1.542, 6.219, 4.724], [-3.078, -1.776, 4.729], [-4.617, 0.886, 4.725], [-6.149, 3.551, 4.726], [-6.147, -3.552, 5.336], [-1.536, 4.446, 5.34], [-4.614, -0.886, 5.352], [-6.156, 1.773, 5.34], [-1.541, -0.888, 5.344], [-3.081, 1.772, 5.338], [-4.614, 4.442, 5.346], [-6.142, -3.55, 7.233], [-3.086, 1.77, 7.236], [-1.532, 4.45, 7.243], [-6.162, 1.771, 7.244], [-1.541, -0.888, 7.252], [-4.614, 4.443, 7.254], [-4.609, -0.882, 7.264], [-1.541, 2.661, 7.807], [-4.628, 2.659, 7.846], [-1.543, 7.998, 7.846], [-3.072, 5.329, 7.861], [-4.61, -2.654, 7.874], [-6.144, 0.002, 7.877], [-3.07, 0.002, 7.884], [-1.545, 2.658, 9.683], [-4.652, 2.653, 9.751], [-0.016, 0.018, 9.764], [-4.609, -2.645, 9.798], [-3.067, 5.319, 9.802], [-3.055, 0.005, 9.821], [-6.136, 0.003, 9.824], [-1.512, 4.399, 10.293], [-6.169, -3.522, 10.318], [-3.086, 1.803, 10.353], [-4.626, 4.425, 10.365], [-6.194, 1.79, 10.378], [-1.517, -0.887, 10.404], [-4.577, -0.879, 10.502], [-3.143, 2.678, 12.489], [-1.316, 3.939, 12.484], [-6.413, -3.296, 12.482], [-4.585, 4.253, 12.497], [-6.685, 2.075, 12.548], [-4.328, -0.696, 12.566], [-2.627, 6.863, 12.585], [-3.249, 1.812, 14.361], [-4.728, -2.221, 14.442], [-1.733, 0.09, 14.572], [-5.543, 1.723, 14.636], [-2.617, 3.475, 15.706], [-6.127, 3.681, 15.645], [-3.08, -1.248, 15.767], [-6.552, -1.518, 15.751], [-3.378, 5.353, 16.624], [-0.329, 0.568, 16.307], [-6.006, 0.359, 16.372], [-3.225, 2.148, 17.462], [-1.658, 6.581, 17.757], [-3.98, -0.059, 17.753], [-4.78, 3.87, 17.875], [-0.935, 2.524, 17.836], [-4.784, -2.335, 18.463], [-1.509, 4.553, 19.183], [-6.159, 2.39, 19.128], [-1.972, -0.553, 19.142], [-4.913, 0.947, 19.828], [-3.367, 4.217, 19.912], [-1.355, 1.234, 19.856], [-4.764, -2.329, 20.508], [-3.244, 2.126, 21.185], [-5.504, -4.517, 21.179], [-6.29, -0.557, 21.18], [-2.43, -1.87, 21.194], [-1.594, 6.613, 21.732], [-3.076, 0.032, 22.466], [-1.591, 3.282, 22.505], [-5.03, 2.998, 22.529]]}, "structure_relaxed_in_r2scan": {"lattice_angstrom": [[-1.538, 7.993, 0.0], [-6.153, -5.329, 0.0], [-1.654, 1.705, 37.067]], "species": ["S", "S", "S", "S", "Cu", "Cu", "Cu", "Cu", "S", "S", "S", "S", "Cu", "Si", "Si", "Si", "Si", "C", "C", "C", "C", "C", "C", "C", "Si", "Si", "Si", "Si", "Si", "Si", "Si", "C", "C", "C", "C", "C", "C", "C", "Si", "Si", "Si", "Si", "Si", "Si", "Si", "C", "C", "C", "C", "C", "C", "C", "Si", "Si", "Si", "Si", "Si", "Si", "Si", "C", "C", "C", "C", "C", "C", "C", "Si", "Si", "Si", "Si", "Si", "Si", "Si", "C", "C", "C", "C", "C", "C", "C", "Si", "Si", "Si", "Si", "Si", "Si", "Si", "C", "C", "C", "C", "C", "C", "C", "Si", "Si", "Si", "Si", "Si", "Si", "Si", "C", "C", "C", "C", "C", "C", "C", "Si", "Si", "Si", "Si", "Si", "Si", "Si", "C", "C", "C", "C", "C", "C", "C", "Si", "Si", "Si", "Si", "Si", "Si", "Si", "Si", "S", "S", "S", "S", "S", "S", "S", "Cu", "Cu", "Cu", "Cu", "S", "S", "S", "S", "S", "S", "S", "Cu", "Cu", "Cu", "Cu", "S", "S", "S", "S", "S", "S", "S", "S", "Cu", "Cu", "Cu", "Cu", "S", "S", "S", "S"], "cartesian_positions_angstrom": [[-6.409, 2.816, -13.815], [-3.261, -2.081, -13.812], [-2.788, 3.135, -13.777], [-6.008, -0.369, -13.269], [-1.458, 6.48, -12.841], [-0.744, 2.907, -12.857], [-3.792, -0.138, -12.761], [-4.685, 3.882, -12.728], [-2.561, 5.682, -10.974], [-2.789, 0.425, -10.79], [-5.159, 2.801, -10.747], [-6.138, -2.126, -10.74], [-4.516, -0.853, -9.88], [-1.699, 4.038, -9.776], [-1.106, -0.588, -9.66], [-3.285, 2.302, -9.661], [-6.735, 3.119, -9.194], [-1.525, 4.422, -7.958], [-1.532, -0.876, -7.866], [-3.127, 1.802, -7.875], [-6.21, 1.875, -7.818], [-4.622, -0.889, -7.882], [-6.061, -3.672, -7.839], [-4.624, 4.426, -7.815], [-6.135, 0.028, -7.367], [-3.119, 5.292, -7.314], [-4.573, -2.657, -7.276], [-3.127, -0.011, -7.3], [-1.487, 2.62, -7.309], [-4.642, 2.728, -7.18], [-0.037, -0.032, -7.039], [-4.618, -2.654, -5.336], [-6.161, 0.014, -5.4], [-3.07, 0.005, -5.368], [-4.614, 2.654, -5.3], [-0.014, -0.004, -5.224], [-1.524, 2.66, -5.386], [-3.063, 5.334, -5.372], [-6.143, -3.532, -4.715], [-1.531, 4.451, -4.759], [-4.623, -0.881, -4.755], [-6.146, 1.759, -4.71], [-1.558, -0.902, -4.71], [-3.068, 1.771, -4.736], [-4.614, 4.45, -4.742], [-6.153, -3.553, -2.831], [-1.538, 4.441, -2.831], [-4.615, -0.888, -2.831], [-6.153, 1.776, -2.831], [-1.538, -0.888, -2.831], [-3.077, 1.776, -2.831], [-4.615, 4.441, -2.831], [-1.538, 0.888, -2.204], [-3.077, 3.553, -2.204], [-6.153, -1.776, -2.204], [-1.538, 6.217, -2.204], [-3.077, -1.776, -2.204], [-4.615, 0.888, -2.204], [-6.153, 3.553, -2.204], [-1.538, 0.888, -0.317], [-3.077, 3.553, -0.317], [-6.153, -1.776, -0.317], [-1.538, 6.217, -0.317], [-3.077, -1.776, -0.317], [-4.615, 0.888, -0.317], [-6.153, 3.553, -0.317], [-4.615, -2.664, 0.314], [-6.153, 0.0, 0.314], [-3.077, 0.0, 0.314], [-4.615, 2.664, 0.314], [0.0, 0.0, 0.314], [-1.538, 2.664, 0.314], [-3.077, 5.329, 0.314], [-4.615, -2.664, 2.206], [-6.153, 0.0, 2.206], [-3.077, 0.0, 2.206], [-4.615, 2.664, 2.206], [0.0, 0.0, 2.206], [-1.538, 2.664, 2.206], [-3.077, 5.329, 2.206], [-1.538, 0.888, 2.831], [-3.077, 3.553, 2.831], [-6.153, -1.776, 2.831], [-1.538, 6.217, 2.831], [-3.077, -1.776, 2.831], [-4.615, 0.888, 2.831], [-6.153, 3.553, 2.831], [-1.537, 0.888, 4.731], [-3.075, 3.554, 4.732], [-6.151, -1.774, 4.732], [-1.54, 6.22, 4.726], [-3.078, -1.776, 4.733], [-4.617, 0.887, 4.729], [-6.149, 3.552, 4.729], [-6.147, -3.553, 5.337], [-1.536, 4.447, 5.34], [-4.613, -0.886, 5.351], [-6.156, 1.774, 5.341], [-1.54, -0.888, 5.344], [-3.08, 1.774, 5.339], [-4.612, 4.442, 5.346], [-6.144, -3.551, 7.231], [-3.084, 1.773, 7.233], [-1.532, 4.449, 7.24], [-6.161, 1.773, 7.241], [-1.539, -0.89, 7.246], [-4.612, 4.443, 7.252], [-4.608, -0.882, 7.259], [-1.54, 2.662, 7.817], [-4.627, 2.659, 7.855], [-1.543, 7.998, 7.854], [-3.072, 5.328, 7.867], [-4.61, -2.656, 7.877], [-6.144, 0.004, 7.879], [-3.066, 0.004, 7.884], [-1.54, 2.664, 9.682], [-4.646, 2.656, 9.754], [-0.013, 0.018, 9.762], [-4.608, -2.647, 9.788], [-3.066, 5.323, 9.798], [-3.051, 0.008, 9.804], [-6.138, 0.007, 9.81], [-1.51, 4.404, 10.302], [-6.168, -3.519, 10.326], [-3.08, 1.798, 10.371], [-4.625, 4.429, 10.378], [-6.19, 1.79, 10.386], [-1.518, -0.884, 10.415], [-4.575, -0.873, 10.498], [-3.15, 2.683, 12.53], [-1.297, 3.93, 12.501], [-6.405, -3.296, 12.492], [-4.584, 4.268, 12.511], [-6.667, 2.069, 12.562], [-4.324, -0.707, 12.545], [-2.623, 6.858, 12.598], [-3.25, 1.786, 14.375], [-4.726, -2.267, 14.558], [-1.729, 0.053, 14.567], [-5.547, 1.7, 14.61], [-2.64, 3.431, 15.776], [-6.125, 3.656, 15.659], [-3.088, -1.27, 15.793], [-6.559, -1.541, 15.762], [-3.369, 5.336, 16.656], [-0.337, 0.54, 16.316], [-6.016, 0.349, 16.37], [-3.244, 2.103, 17.519], [-1.658, 6.582, 17.762], [-4.006, -0.105, 17.769], [-4.78, 3.874, 17.879], [-0.943, 2.528, 17.833], [-4.809, -2.329, 18.493], [-1.52, 4.582, 19.213], [-6.14, 2.398, 19.139], [-1.969, -0.551, 19.176], [-4.919, 0.949, 19.831], [-3.362, 4.229, 19.95], [-1.36, 1.245, 19.844], [-4.796, -2.334, 20.516], [-3.241, 2.135, 21.225], [-5.514, -4.494, 21.174], [-6.294, -0.537, 21.197], [-2.415, -1.855, 21.214], [-1.564, 6.658, 21.766], [-3.061, 0.04, 22.469], [-1.585, 3.321, 22.514], [-5.038, 3.014, 22.565]]}}, {"contact_face": "(111)", "contact_strains_percent": [-0.5, -0.5], "area_angstrom2": 57.4, "formula": "C56Cu16S36Si60", "electron_barrier_eV": 0.17, "hole_barrier_eV": 2.74, "interface_energy_J_per_m2": 1.14, "rough_electron_barrier_at_the_opposite_face_eV": 2.45, "k_mesh": [4, 4, 1], "largest_force_eV_per_angstrom": 0.093, "relaxation_settled": true, "thickest_mixed_layer_angstrom": 0.0, "contact_atoms": 52, "contact_atoms_over_3.6_angstrom_from_the_semiconductors": 39, "structure_from_the_learned_potential": {"lattice_angstrom": [[-1.538, -7.993, 0.0], [6.153, -5.329, 0.0], [-1.126, -0.077, 36.879]], "species": ["S", "S", "S", "S", "Cu", "Cu", "Cu", "Cu", "S", "S", "S", "S", "S", "Si", "Si", "Si", "Si", "C", "C", "C", "C", "C", "C", "C", "Si", "Si", "Si", "Si", "Si", "Si", "Si", "C", "C", "C", "C", "C", "C", "C", "Si", "Si", "Si", "Si", "Si", "Si", "Si", "C", "C", "C", "C", "C", "C", "C", "Si", "Si", "Si", "Si", "Si", "Si", "Si", "C", "C", "C", "C", "C", "C", "C", "Si", "Si", "Si", "Si", "Si", "Si", "Si", "C", "C", "C", "C", "C", "C", "C", "Si", "Si", "Si", "Si", "Si", "Si", "Si", "C", "C", "C", "C", "C", "C", "C", "Si", "Si", "Si", "Si", "Si", "Si", "Si", "C", "C", "C", "C", "C", "C", "C", "Si", "Si", "Si", "Si", "Si", "Si", "Si", "C", "C", "C", "C", "C", "C", "C", "Si", "Si", "Si", "Si", "Si", "Si", "Si", "S", "S", "S", "S", "S", "S", "S", "Cu", "Cu", "Cu", "Cu", "S", "S", "S", "S", "S", "S", "S", "S", "Cu", "Cu", "Cu", "Cu", "S", "S", "S", "S", "S", "S", "S", "S", "Cu", "Cu", "Cu", "Cu", "S", "S", "S", "S"], "cartesian_positions_angstrom": [[4.762, -4.668, -13.998], [1.411, -3.663, -13.938], [2.208, -7.152, -13.913], [4.483, -9.634, -13.316], [2.794, -5.166, -12.96], [-1.036, -6.57, -12.854], [-0.242, -2.39, -12.822], [1.492, -8.993, -12.742], [-0.559, -8.613, -11.926], [2.385, -10.171, -10.925], [3.17, -5.233, -10.717], [4.856, -7.807, -10.613], [-0.175, -5.699, -10.51], [2.596, -3.404, -9.716], [1.674, -6.491, -9.696], [2.944, -8.499, -9.7], [0.218, -3.665, -9.668], [3.039, -3.534, -7.901], [3.075, -8.868, -7.888], [1.552, -6.218, -7.855], [0.02, -8.895, -7.802], [-0.002, -3.574, -7.829], [4.607, -6.229, -7.72], [4.619, -11.548, -7.699], [0.017, -0.027, -7.385], [3.082, -10.668, -7.315], [3.106, -5.333, -7.262], [4.616, -7.972, -7.248], [-0.011, -5.353, -7.228], [1.492, -8.02, -7.231], [1.526, -2.611, -7.216], [3.057, -10.651, -5.37], [1.55, -7.987, -5.327], [0.012, -5.33, -5.327], [4.612, -8.014, -5.335], [3.067, -5.316, -5.343], [1.533, -2.672, -5.32], [0.0, -0.002, -5.337], [3.072, -3.549, -4.728], [-0.01, -8.873, -4.739], [4.607, -11.557, -4.751], [3.075, -8.887, -4.728], [1.545, -6.214, -4.722], [-0.0, -3.558, -4.72], [4.623, -6.214, -4.75], [3.077, -3.553, -2.831], [0.0, -8.882, -2.831], [4.615, -11.546, -2.831], [3.077, -8.882, -2.831], [1.538, -6.217, -2.831], [0.0, -3.553, -2.831], [4.615, -6.217, -2.831], [1.538, -4.441, -2.204], [0.0, -1.776, -2.204], [4.615, -4.441, -2.204], [1.538, -9.77, -2.204], [0.0, -7.105, -2.204], [4.615, -9.77, -2.204], [3.077, -7.105, -2.204], [1.538, -4.441, -0.317], [0.0, -1.776, -0.317], [4.615, -4.441, -0.317], [1.538, -9.77, -0.317], [0.0, -7.105, -0.317], [4.615, -9.77, -0.317], [3.077, -7.105, -0.317], [3.077, -10.658, 0.314], [1.538, -7.993, 0.314], [0.0, -5.329, 0.314], [4.615, -7.993, 0.314], [3.077, -5.329, 0.314], [1.538, -2.664, 0.314], [0.0, 0.0, 0.314], [3.077, -10.658, 2.206], [1.538, -7.993, 2.206], [0.0, -5.329, 2.206], [4.615, -7.993, 2.206], [3.077, -5.329, 2.206], [1.538, -2.664, 2.206], [0.0, 0.0, 2.206], [1.538, -4.441, 2.831], [0.0, -1.776, 2.831], [4.615, -4.441, 2.831], [1.538, -9.77, 2.831], [0.0, -7.105, 2.831], [4.615, -9.77, 2.831], [3.077, -7.105, 2.831], [1.538, -4.44, 4.73], [0.001, -1.775, 4.728], [4.617, -4.442, 4.727], [1.539, -9.767, 4.729], [-0.002, -7.106, 4.726], [4.613, -9.769, 4.729], [3.078, -7.104, 4.728], [3.081, -3.551, 5.338], [0.0, -8.879, 5.346], [4.614, -11.546, 5.344], [3.077, -8.879, 5.347], [1.535, -6.22, 5.34], [-0.003, -3.55, 5.342], [4.617, -6.218, 5.346], [3.09, -3.551, 7.236], [1.53, -6.226, 7.24], [-0.005, -3.545, 7.245], [4.617, -11.544, 7.25], [4.615, -6.218, 7.254], [3.078, -8.876, 7.253], [0.0, -8.88, 7.256], [1.549, -2.673, 7.836], [3.063, -5.332, 7.832], [0.002, -5.32, 7.846], [-1.542, -7.988, 7.865], [3.086, -10.646, 7.867], [1.543, -7.999, 7.876], [4.608, -7.992, 7.878], [3.037, -5.342, 9.725], [1.57, -2.691, 9.738], [0.004, -5.3, 9.759], [4.607, -13.317, 9.801], [3.099, -10.642, 9.787], [1.54, -8.01, 9.814], [4.602, -7.988, 9.817], [-0.004, -8.927, 10.33], [4.57, -6.197, 10.348], [3.118, -3.587, 10.333], [4.642, -11.526, 10.368], [0.02, -3.517, 10.358], [1.503, -6.222, 10.366], [3.076, -8.887, 10.513], [4.103, -5.968, 12.434], [1.326, -1.318, 12.451], [3.59, -3.924, 12.435], [-1.064, -5.932, 12.505], [1.031, -6.427, 12.522], [0.276, -3.166, 12.511], [3.097, -8.925, 12.662], [4.741, -7.912, 14.246], [1.341, -9.414, 14.203], [1.711, -5.312, 14.57], [4.247, -12.073, 14.543], [0.152, -0.881, 14.982], [3.146, -6.772, 15.548], [2.327, -3.293, 15.452], [-0.223, -5.73, 15.658], [1.874, -8.258, 16.128], [2.682, -11.666, 16.159], [5.228, -9.228, 16.192], [0.15, -0.861, 17.0], [0.947, -3.034, 17.543], [4.004, -5.704, 17.557], [0.176, -7.051, 17.601], [3.242, -9.708, 17.502], [1.715, -5.246, 18.211], [4.622, -11.192, 18.874], [3.829, -7.762, 18.89], [1.261, -10.157, 18.883], [4.91, -4.635, 19.559], [-0.455, -2.785, 19.582], [0.64, -8.346, 19.563], [1.701, -5.239, 20.244], [2.459, -7.475, 20.917], [-0.593, -4.812, 20.9], [3.221, -3.451, 20.912], [0.138, -0.802, 20.915], [3.268, -9.7, 21.543], [1.531, -2.283, 22.218], [-0.766, -6.82, 22.158], [4.258, -6.563, 22.172]]}, "structure_relaxed_in_r2scan": {"lattice_angstrom": [[-1.538, -7.993, 0.0], [6.153, -5.329, 0.0], [-1.112, -0.065, 36.917]], "species": ["S", "S", "S", "S", "Cu", "Cu", "Cu", "Cu", "S", "S", "S", "S", "S", "Si", "Si", "Si", "Si", "C", "C", "C", "C", "C", "C", "C", "Si", "Si", "Si", "Si", "Si", "Si", "Si", "C", "C", "C", "C", "C", "C", "C", "Si", "Si", "Si", "Si", "Si", "Si", "Si", "C", "C", "C", "C", "C", "C", "C", "Si", "Si", "Si", "Si", "Si", "Si", "Si", "C", "C", "C", "C", "C", "C", "C", "Si", "Si", "Si", "Si", "Si", "Si", "Si", "C", "C", "C", "C", "C", "C", "C", "Si", "Si", "Si", "Si", "Si", "Si", "Si", "C", "C", "C", "C", "C", "C", "C", "Si", "Si", "Si", "Si", "Si", "Si", "Si", "C", "C", "C", "C", "C", "C", "C", "Si", "Si", "Si", "Si", "Si", "Si", "Si", "C", "C", "C", "C", "C", "C", "C", "Si", "Si", "Si", "Si", "Si", "Si", "Si", "S", "S", "S", "S", "S", "S", "S", "Cu", "Cu", "Cu", "Cu", "S", "S", "S", "S", "S", "S", "S", "S", "Cu", "Cu", "Cu", "Cu", "S", "S", "S", "S", "S", "S", "S", "S", "Cu", "Cu", "Cu", "Cu", "S", "S", "S", "S"], "cartesian_positions_angstrom": [[4.732, -4.642, -14.011], [1.4, -3.647, -13.938], [2.199, -7.131, -13.936], [4.462, -9.616, -13.336], [2.768, -5.15, -12.936], [-1.034, -6.522, -12.815], [-0.303, -2.401, -12.791], [1.521, -9.031, -12.753], [-0.557, -8.603, -12.004], [2.392, -10.178, -10.926], [3.172, -5.244, -10.703], [4.874, -7.792, -10.603], [-0.204, -5.717, -10.486], [2.605, -3.412, -9.707], [1.667, -6.494, -9.695], [2.941, -8.509, -9.694], [0.216, -3.666, -9.656], [3.046, -3.542, -7.898], [3.081, -8.871, -7.884], [1.557, -6.225, -7.852], [0.035, -8.904, -7.817], [0.005, -3.576, -7.821], [4.611, -6.237, -7.712], [4.628, -11.549, -7.677], [0.031, -0.04, -7.388], [3.072, -10.664, -7.3], [3.101, -5.335, -7.254], [4.621, -7.991, -7.236], [0.012, -5.346, -7.216], [1.503, -8.021, -7.221], [1.533, -2.618, -7.208], [3.059, -10.651, -5.363], [1.554, -7.984, -5.325], [0.016, -5.33, -5.32], [4.615, -8.016, -5.33], [3.07, -5.316, -5.34], [1.535, -2.672, -5.317], [0.001, 0.004, -5.341], [3.071, -3.55, -4.723], [0.005, -8.878, -4.741], [4.61, -11.544, -4.752], [3.076, -8.885, -4.723], [1.548, -6.213, -4.716], [0.004, -3.558, -4.714], [4.615, -6.219, -4.753], [3.077, -3.553, -2.831], [0.0, -8.882, -2.831], [4.615, -11.546, -2.831], [3.077, -8.882, -2.831], [1.538, -6.217, -2.831], [0.0, -3.553, -2.831], [4.615, -6.217, -2.831], [1.538, -4.441, -2.204], [0.0, -1.776, -2.204], [4.615, -4.441, -2.204], [1.538, -9.77, -2.204], [0.0, -7.105, -2.204], [4.615, -9.77, -2.204], [3.077, -7.105, -2.204], [1.538, -4.441, -0.317], [0.0, -1.776, -0.317], [4.615, -4.441, -0.317], [1.538, -9.77, -0.317], [0.0, -7.105, -0.317], [4.615, -9.77, -0.317], [3.077, -7.105, -0.317], [3.077, -10.658, 0.314], [1.538, -7.993, 0.314], [0.0, -5.329, 0.314], [4.615, -7.993, 0.314], [3.077, -5.329, 0.314], [1.538, -2.664, 0.314], [0.0, 0.0, 0.314], [3.077, -10.658, 2.206], [1.538, -7.993, 2.206], [0.0, -5.329, 2.206], [4.615, -7.993, 2.206], [3.077, -5.329, 2.206], [1.538, -2.664, 2.206], [0.0, 0.0, 2.206], [1.538, -4.441, 2.831], [0.0, -1.776, 2.831], [4.615, -4.441, 2.831], [1.538, -9.77, 2.831], [0.0, -7.105, 2.831], [4.615, -9.77, 2.831], [3.077, -7.105, 2.831], [1.539, -4.439, 4.73], [0.001, -1.775, 4.729], [4.617, -4.442, 4.727], [1.538, -9.766, 4.729], [-0.002, -7.104, 4.726], [4.613, -9.769, 4.729], [3.077, -7.104, 4.729], [3.082, -3.55, 5.337], [-0.001, -8.878, 5.345], [4.614, -11.545, 5.344], [3.076, -8.878, 5.346], [1.535, -6.22, 5.338], [-0.003, -3.55, 5.341], [4.617, -6.218, 5.345], [3.088, -3.551, 7.228], [1.53, -6.225, 7.233], [-0.007, -3.546, 7.238], [4.617, -11.542, 7.245], [4.614, -6.215, 7.248], [3.076, -8.876, 7.245], [-0.004, -8.88, 7.25], [1.548, -2.674, 7.839], [3.06, -5.331, 7.838], [0.003, -5.319, 7.852], [-1.543, -7.986, 7.871], [3.085, -10.646, 7.869], [1.54, -8.0, 7.877], [4.606, -7.99, 7.881], [3.039, -5.344, 9.719], [1.566, -2.69, 9.726], [0.002, -5.302, 9.752], [4.608, -13.317, 9.8], [3.094, -10.644, 9.776], [1.534, -8.008, 9.801], [4.602, -7.989, 9.806], [-0.006, -8.929, 10.34], [4.571, -6.199, 10.361], [3.116, -3.592, 10.344], [4.637, -11.524, 10.383], [0.017, -3.517, 10.359], [1.5, -6.223, 10.377], [3.072, -8.888, 10.503], [4.099, -5.985, 12.448], [1.365, -1.335, 12.465], [3.596, -3.919, 12.439], [-1.066, -5.896, 12.521], [1.025, -6.458, 12.535], [0.26, -3.163, 12.513], [3.101, -8.916, 12.643], [4.767, -7.904, 14.248], [1.385, -9.445, 14.218], [1.718, -5.336, 14.58], [4.27, -12.08, 14.558], [0.152, -0.9, 15.001], [3.153, -6.8, 15.56], [2.332, -3.314, 15.46], [-0.204, -5.766, 15.698], [1.886, -8.287, 16.141], [2.68, -11.717, 16.168], [5.216, -9.252, 16.19], [0.149, -0.894, 17.014], [0.949, -3.04, 17.561], [4.008, -5.713, 17.6], [0.153, -7.062, 17.626], [3.243, -9.726, 17.5], [1.706, -5.221, 18.224], [4.588, -11.173, 18.884], [3.834, -7.734, 18.92], [1.269, -10.148, 18.901], [4.926, -4.626, 19.606], [-0.468, -2.772, 19.618], [0.64, -8.335, 19.558], [1.695, -5.234, 20.248], [2.455, -7.459, 20.934], [-0.59, -4.792, 20.905], [3.227, -3.428, 20.928], [0.137, -0.786, 20.956], [3.265, -9.662, 21.57], [1.526, -2.259, 22.232], [-0.765, -6.782, 22.198], [4.24, -6.531, 22.232]]}}], "notes_on_the_results": {"notes": ["at electron barriers under 0.04 eV the Fermi level is inside r²SCAN's own conduction band, whose electrons may hold the barrier up", "the search could add or remove atoms at the chemical potentials given, as if from a reservoir, and the interface energy includes what that gained; had the two crystals been their only source, with pure elements left over, the same cells would give 1.28 J/m², or less if those elements reacted in turn"]}, "run_times": ["structure search with the learned potential PET-MAD, 2 runs (168 atoms): 599 to 734 s each on 16 vCPUs (AMD EPYC, Intel Xeon).", "r²SCAN relaxation in our DFT code, 2 runs (168 atoms): 269 s each on 16 vCPUs (Intel Xeon).", "r²SCAN single point in our DFT code (168 atoms): 1,119 s on 16 vCPUs (Intel Xeon).", "r²SCAN single point in our DFT code (168 atoms): 506 s on 16 vCPUs (Intel Xeon)."]}